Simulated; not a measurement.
{"material": "amorphous SiO₂/largely crystalline HfO₂ with an oxide layer of 75% Dy and 25% Ca", "family": "dipole layers between amorphous silica and largely crystalline hafnia", "design": {"dopant": "Ca", "codopant": "Dy", "share": 75}, "added_cations_1e14_per_cm2": {"Ca": 1.81, "Dy": 5.44}, "method": "Learned potentials made this structure. NEP89 quenched the two films, and PET-MAD relaxed them, and then, with every mass set to 25 u, melted the middle of the stack at 5000 K, held it at 3200 K for 4.5 ps, cooled it to 1400 K in 9 ps and then to 100 K, and relaxed it. r²SCAN in our DFT code at 500 eV (PAW, Γ point, dipole correction) then relaxed it for up to 12 steps, towards 0.12 eV/Å. Atoms tagged 0 stayed where the potentials put them, and those tagged 2 moved as one body. The undoped stacks' and crystalline oxides' values were calculated beforehand in our DFT code, with the same PAW files. A threshold shift is the vacuum step of a blank, which is the same stack with a layer of HfO₂, less this stack's. The learned potential is poor for open 4f shells, so it melted Y in place of Dy, and only the DFT relaxation tells the two apart. There Dy is trivalent, with its 4f electrons held in the core, so their levels are left out of the gap.", "check_against_measurements": "This method missed its check: for six elements, differences between mean shifts were 0.32 V off, where 0.25 was allowed and predicting no change gives 0.44. That supports a large change's direction, and not its size. The other quantities are unchecked. No measured shift was compared for Ca. Measured with Dy alone, in other stacks: about −0.25 V from a 1 nm cap, of which an unknown share reached the interface (Van Elshocht et al., Journal of Vacuum Science and Technology B 27, 209, 2009).", "limits": "There is no silicon channel, gate metal or fixed charge, and the layer was put at the interface by hand. The potentials have no explicit long-range electrostatics. PET-MAD's energies favour large dipoles more than r²SCAN's do, so it probably exaggerates differences between layers. The slab's free faces can set its gap. The melt's height is fixed by an assumed volume for each oxide, which the added thickness mostly repeats.", "note": "This is one small glass. Its step scatters from glass to glass by 0.6 to 1.2 V, depending on the layer, so only the mean of many is a prediction. A state's shares are as our DFT code divides it among the atoms, and another division would give other shares.", "caution": "Some of these results are doubtful; see the notes after them.", "zero_of_the_shifts": "The blank only adds HfO₂ to HfO₂, which should shift nothing, yet its vacuum step lies 0.26 ± 0.05 V from that of the stack with no layer, for an unknown cause. So the zero of these shifts is unsure by about that much, and those from the blank were mostly more negative than the measured ones.", "threshold_shift_of_all_cells_V": {"mean": -0.595, "standard_error": 0.078, "cells": 128, "mean_from_the_stack_with_no_layer": -0.33}, "r2SCAN": {"vacuum_step_hafnia_less_silica_eV": -2.009, "slab_gap_eV": 3.759, "highest_filled_state_shares": {"O": 0.95, "Si": 0.05, "Hf": 0.0, "Dy": 0.0, "Ca": 0.0}, "lowest_empty_state_shares": {"O": 0.4, "Si": 0.0, "Hf": 0.6, "Dy": 0.0, "Ca": 0.0}, "threshold_shift_V": 1.058, "largest_force_left_eV_per_angstrom": 0.108, "dopants": {"Ca": {"effective_coordination_number": 5.62, "oxygen_bond_angstrom": 2.347, "share_of_its_oxygens_on_Si": 0.42, "share_of_its_oxygens_on_Hf": 0.58}, "Dy": {"effective_coordination_number": 5.03, "oxygen_bond_angstrom": 2.245, "share_of_its_oxygens_on_Si": 0.74, "share_of_its_oxygens_on_Hf": 0.37}}, "Si_O_Si_bridges": 39, "oxygens_on_one_Si": 19, "O_O_bonds": 0}, "structure_from_the_learned_potentials": {"cell_angstrom": [10.5, 10.5, 29.0], "elements": "O O O O Si O O Si O O O Si O O Si O O Si O O O O O O O O O O Si O Si O Si O O Si O Si O O O O Si O Si O O Si O O Si Si Si O O Si O O O O O Si Si O Si Si O Si Si Si O O O O O O O O O O Hf Hf Hf Hf Hf O Hf O O Hf Hf O O O O O O O O Hf O O O Hf Hf O Hf O O Hf Hf O Hf O O Hf O O O O O O Hf O O Hf Hf Hf O O Hf Hf Hf O Hf O O O O O O O O O Dy Ca O O Dy Dy Ca O O O O O Dy O Dy Dy O O O", "tags": "0100001010110000100011001011011001110111011010101010100011111110001101102121212122212111221212222211221212211112222121111221121121112222111112211111111111111111111", "positions_angstrom": [[1.927, 1.31, 7.732], [8.655, 9.825, 12.95], [3.949, 4.829, 5.961], [0.362, 1.265, 5.611], [1.901, 1.433, 6.099], [4.692, 8.739, 5.477], [8.907, 7.357, 11.988], [2.369, 4.428, 6.091], [10.326, 1.447, 15.55], [0.579, 6.617, 7.535], [6.379, 9.758, 16.011], [7.272, 5.192, 11.295], [9.398, 4.539, 7.312], [5.057, 4.369, 8.162], [8.849, 8.543, 6.157], [2.846, 0.21, 5.585], [4.373, 0.71, 13.978], [0.757, 1.27, 8.849], [10.086, 7.746, 5.435], [2.122, 8.178, 5.956], [2.856, 2.928, 13.578], [9.119, 9.538, 16.181], [7.41, 8.107, 5.524], [7.438, 3.297, 8.537], [4.968, 2.297, 9.557], [5.612, 6.641, 6.77], [5.0, 7.936, 9.672], [3.489, 1.378, 11.57], [5.364, 5.053, 6.731], [8.452, 5.518, 10.272], [4.896, 1.182, 10.73], [6.166, 9.104, 7.595], [8.04, 3.655, 7.06], [0.766, 2.954, 17.606], [0.288, 5.082, 9.666], [9.786, 8.818, 9.137], [9.86, 1.13, 8.044], [3.562, 4.04, 14.671], [6.061, 1.281, 11.847], [2.585, 4.601, 15.844], [2.357, 2.89, 5.537], [8.597, 9.323, 10.185], [7.685, 8.71, 16.062], [6.804, 4.389, 6.25], [0.993, 1.619, 16.661], [1.598, 4.3, 7.546], [4.274, 7.632, 12.287], [5.981, 8.136, 6.287], [2.366, 6.823, 13.812], [1.528, 5.65, 5.336], [3.417, 6.29, 12.752], [9.491, 1.085, 6.457], [5.962, 3.503, 9.204], [8.904, 10.156, 6.005], [3.611, 9.394, 7.783], [0.962, 7.053, 6.018], [6.583, 8.849, 11.801], [0.497, 9.944, 9.143], [10.364, 7.507, 9.923], [0.919, 2.212, 10.085], [6.322, 3.995, 10.718], [8.298, 8.845, 11.704], [5.467, 7.75, 11.209], [8.875, 8.168, 7.731], [4.966, 9.235, 8.674], [0.256, 5.11, 8.05], [6.224, 6.377, 11.309], [9.853, 6.22, 10.786], [3.306, 9.262, 6.183], [3.042, 1.256, 13.169], [4.999, 10.366, 9.816], [8.444, 2.309, 6.237], [2.502, 6.579, 23.602], [2.436, 0.248, 19.879], [2.497, 1.329, 23.605], [1.723, 0.409, 13.403], [5.999, 9.019, 23.66], [6.071, 2.69, 19.558], [4.246, 1.369, 21.65], [4.076, 5.614, 17.944], [9.5, 5.208, 22.13], [4.25, 2.622, 23.234], [0.751, 7.871, 23.232], [9.529, 4.362, 18.161], [7.748, 7.872, 23.232], [0.01, 7.505, 14.844], [0.746, 6.88, 19.543], [9.631, 0.237, 19.969], [7.749, 1.372, 21.65], [0.75, 2.621, 23.233], [0.781, 1.655, 19.621], [2.5, 9.019, 23.664], [0.688, 0.458, 17.843], [0.751, 4.093, 21.844], [0.746, 1.37, 21.648], [2.5, 3.77, 23.662], [9.498, 6.576, 23.602], [7.747, 6.621, 21.647], [7.196, 1.85, 14.512], [2.531, 9.37, 18.116], [5.998, 6.578, 23.602], [9.5, 3.767, 23.655], [2.435, 2.824, 19.679], [2.502, 10.458, 22.135], [9.454, 9.465, 18.311], [5.999, 1.329, 23.605], [5.999, 5.208, 22.131], [10.47, 5.437, 12.102], [9.57, 5.456, 19.947], [7.678, 6.756, 19.525], [4.262, 1.683, 19.53], [7.749, 9.344, 21.844], [6.0, 10.458, 22.134], [9.5, 9.016, 23.656], [6.0, 3.77, 23.659], [7.767, 1.686, 19.54], [4.247, 6.619, 21.645], [7.911, 5.486, 17.982], [2.503, 7.98, 19.687], [4.279, 8.298, 17.964], [5.984, 5.526, 19.979], [4.249, 4.092, 21.845], [4.249, 7.87, 23.232], [7.718, 0.195, 18.238], [4.316, 0.285, 17.998], [7.75, 2.622, 23.233], [5.959, 9.487, 18.353], [8.626, 2.539, 15.65], [4.25, 9.342, 21.846], [2.451, 5.457, 19.938], [2.6, 4.274, 18.138], [4.262, 6.852, 19.515], [9.501, 10.457, 22.132], [0.753, 9.344, 21.846], [2.5, 5.207, 22.132], [7.749, 4.094, 21.843], [5.898, 0.208, 20.021], [8.072, 2.799, 17.533], [4.117, 2.897, 17.841], [9.226, 4.374, 15.579], [9.543, 2.829, 19.597], [9.5, 1.325, 23.605], [0.748, 6.618, 21.648], [9.342, 7.984, 19.691], [0.376, 9.642, 14.601], [5.96, 4.289, 17.948], [7.649, 4.751, 12.799], [7.612, 7.611, 14.927], [9.039, 6.157, 14.002], [4.556, 1.341, 16.074], [5.962, 3.279, 13.108], [0.673, 8.337, 18.078], [2.442, 1.459, 16.102], [2.121, 9.058, 16.132], [4.903, 3.332, 15.26], [2.944, 5.422, 11.49], [1.43, 3.989, 11.262], [6.061, 8.02, 19.726], [1.752, 6.861, 15.81], [6.542, 10.45, 13.539], [7.627, 8.198, 17.682], [0.78, 5.566, 17.886], [4.278, 5.146, 13.664]]}, "structure_after_r2SCAN": {"cell_angstrom": [10.5, 10.5, 29.0], "elements": "O O O O Si O O Si O O O Si O O Si O O Si O O O O O O O O O O Si O Si O Si O O Si O Si O O O O Si O Si O O Si O O Si Si Si O O Si O O O O O Si Si O Si Si O Si Si Si O O O O O O O O O O Hf Hf Hf Hf Hf O Hf O O Hf Hf O O O O O O O O Hf O O O Hf Hf O Hf O O Hf Hf O Hf O O Hf O O O O O O Hf O O Hf Hf Hf O O Hf Hf Hf O Hf O O O O O O O O O Dy Ca O O Dy Dy Ca O O O O O Dy O Dy Dy O O O", "tags": "0100001010110000100011001011011001110111011010101010100011111110001101102121212122212111221212222211221212211112222121111221121121112222111112211111111111111111111", "positions_angstrom": [[1.927, 1.31, 7.732], [8.544, 9.889, 12.829], [3.949, 4.829, 5.961], [0.362, 1.265, 5.611], [1.901, 1.433, 6.099], [4.692, 8.739, 5.477], [8.806, 7.397, 11.893], [2.369, 4.428, 6.091], [10.088, 1.5, 15.122], [0.579, 6.617, 7.535], [6.113, 9.771, 15.634], [7.154, 5.167, 11.245], [9.398, 4.539, 7.312], [5.057, 4.369, 8.162], [8.849, 8.543, 6.157], [2.846, 0.21, 5.585], [4.133, 0.786, 13.681], [0.757, 1.27, 8.849], [10.086, 7.746, 5.435], [2.122, 8.178, 5.956], [2.634, 3.043, 13.24], [8.835, 9.621, 15.791], [7.41, 8.107, 5.524], [7.438, 3.297, 8.537], [5.037, 2.159, 9.314], [5.612, 6.641, 6.77], [5.076, 7.849, 9.553], [3.37, 1.515, 11.307], [5.364, 5.053, 6.731], [8.309, 5.569, 10.219], [4.806, 1.198, 10.584], [6.166, 9.104, 7.595], [8.04, 3.655, 7.06], [0.51, 3.028, 17.176], [0.166, 5.09, 9.654], [9.777, 8.84, 9.108], [9.86, 1.13, 8.044], [3.287, 4.174, 14.361], [5.943, 1.336, 11.712], [2.244, 4.698, 15.473], [2.357, 2.89, 5.537], [8.564, 9.38, 10.108], [7.437, 8.744, 15.697], [6.804, 4.389, 6.25], [0.767, 1.702, 16.223], [1.598, 4.3, 7.546], [4.135, 7.772, 12.09], [5.981, 8.136, 6.287], [2.11, 7.092, 13.501], [1.528, 5.65, 5.336], [3.176, 6.485, 12.496], [9.491, 1.085, 6.457], [5.949, 3.457, 9.13], [8.904, 10.156, 6.005], [3.611, 9.394, 7.783], [0.962, 7.053, 6.018], [6.516, 8.856, 11.675], [0.499, 9.954, 9.152], [10.317, 7.525, 9.911], [0.875, 2.252, 10.059], [6.164, 4.007, 10.642], [8.21, 8.882, 11.598], [5.414, 7.731, 11.12], [8.875, 8.168, 7.731], [4.966, 9.235, 8.674], [0.256, 5.11, 8.05], [6.109, 6.349, 11.449], [9.74, 6.241, 10.731], [3.306, 9.262, 6.183], [2.818, 1.337, 12.865], [4.884, 10.259, 9.896], [8.444, 2.309, 6.237], [2.215, 6.681, 23.15], [2.156, 0.354, 19.452], [2.211, 1.432, 23.153], [1.48, 0.52, 13.035], [5.713, 9.122, 23.208], [5.803, 2.783, 19.077], [3.96, 1.472, 21.198], [3.759, 5.726, 17.484], [9.214, 5.31, 21.678], [3.963, 2.725, 22.782], [0.464, 7.974, 22.78], [9.25, 4.46, 17.678], [7.462, 7.974, 22.78], [-0.226, 7.559, 14.683], [0.45, 6.978, 19.106], [9.365, 0.343, 19.523], [7.462, 1.474, 21.198], [0.463, 2.724, 22.781], [0.496, 1.774, 19.177], [2.214, 9.122, 23.212], [0.45, 0.554, 17.408], [0.465, 4.196, 21.392], [0.459, 1.473, 21.196], [2.214, 3.873, 23.21], [9.212, 6.678, 23.15], [7.46, 6.724, 21.196], [6.831, 1.881, 14.352], [2.266, 9.495, 17.717], [5.711, 6.681, 23.15], [9.213, 3.87, 23.204], [2.146, 2.928, 19.279], [2.216, 10.56, 21.683], [9.195, 9.548, 17.9], [5.713, 1.432, 23.153], [5.713, 5.31, 21.679], [10.309, 5.438, 12.062], [9.273, 5.565, 19.494], [7.402, 6.832, 19.075], [3.984, 1.793, 19.107], [7.463, 9.447, 21.392], [5.713, 10.561, 21.683], [9.214, 9.118, 23.204], [5.714, 3.872, 23.207], [7.5, 1.783, 19.088], [3.961, 6.722, 21.193], [7.612, 5.558, 17.53], [2.224, 8.075, 19.254], [4.003, 8.392, 17.531], [5.692, 5.615, 19.517], [3.963, 4.195, 21.393], [3.963, 7.972, 22.78], [7.439, 0.262, 17.824], [4.046, 0.379, 17.594], [7.464, 2.725, 22.781], [5.683, 9.566, 17.944], [8.395, 2.586, 15.273], [3.963, 9.445, 21.394], [2.175, 5.557, 19.508], [2.298, 4.369, 17.732], [3.978, 6.947, 19.064], [9.215, 10.56, 21.681], [0.467, 9.446, 21.394], [2.214, 5.31, 21.68], [7.463, 4.197, 21.391], [5.613, 0.311, 19.588], [7.814, 2.827, 17.115], [3.82, 3.002, 17.441], [9.056, 4.423, 15.397], [9.27, 2.936, 19.152], [9.214, 1.428, 23.153], [0.462, 6.721, 21.196], [9.063, 8.084, 19.278], [0.094, 9.693, 14.19], [5.648, 4.398, 17.45], [7.557, 4.628, 12.712], [7.357, 7.63, 14.584], [8.876, 6.17, 13.856], [4.358, 1.473, 15.727], [5.71, 3.313, 12.901], [0.406, 8.428, 17.652], [2.226, 1.604, 15.675], [1.872, 9.231, 15.753], [4.629, 3.493, 14.966], [2.723, 5.606, 11.238], [1.321, 4.03, 11.24], [5.781, 8.109, 19.307], [1.589, 7.026, 15.532], [6.315, 10.453, 13.345], [7.374, 8.257, 17.302], [0.506, 5.661, 17.468], [3.985, 5.325, 13.428]]}, "notes_on_the_results": {"known_limit": "Where our DFT code holds a lanthanide's 4f shell in the core, it uses pslibrary's PAW files with an added f projector. That projector was set by agreement with VASP, so a repeat in VASP isn't wholly independent. "}, "run_times": ["melt and quench of 2 cells with the learned potential PET-MAD, 64 runs (163 atoms): 2,611 to 8,496 s each on 4 vCPUs (AMD EPYC, Intel Xeon).", "r²SCAN relaxation in our DFT code, 128 runs (163 atoms): 133 to 1,072 s each on 16 vCPUs (AMD EPYC, Intel Xeon).", "HSE06 single point in our DFT code, 4 runs (163 atoms): 507 to 1,267 s each on 16 vCPUs (AMD EPYC, Intel Xeon)."]}